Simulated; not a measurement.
{"material": "amorphous SiO₂/largely crystalline HfO₂ with an oxide layer of 50% Ag and 50% Lu, at 10.9×10¹⁴ cations/cm²", "family": "thinner and thicker dipole layers between amorphous silica and largely crystalline hafnia", "design": {"dopant": "Lu", "codopant": "Ag", "share": 50, "cations": 12}, "added_cations_1e14_per_cm2": {"Ag": 5.44, "Lu": 5.44}, "method": "Learned potentials made this structure. NEP89 quenched the two films, and PET-MAD relaxed them, and then, with every mass set to 25 u, melted the middle of the stack at 5000 K, held it at 3200 K for 4.5 ps, cooled it to 1400 K in 9 ps and then to 100 K, and relaxed it. r²SCAN in our DFT code at 500 eV (PAW, Γ point, dipole correction) then relaxed it for up to 12 steps, towards 0.12 eV/Å. Atoms tagged 0 stayed where the potentials put them, and those tagged 2 moved as one body. The undoped stacks' and crystalline oxides' values were calculated beforehand in our DFT code, with the same PAW files. A threshold shift is the vacuum step of a blank, which is the same stack with a layer of HfO₂, less this stack's. The blank's layer has as many cations as this one. What HSE06 adds to the blank is taken from a blank with eight. No cell was tested for whether bonds still join the silica to the hafnia.", "check_against_measurements": {"summary": "At these doses this method failed its check, on La, Al and Y. With 4 cations their shifts from the blank were 0.165 V off (root mean square), where predicting no shift gives 0.166, and with 12 they were 0.37 V off, against 0.29. From the stack with no layer, which wasn't the check's zero, they were 0.05 and 0.20 V off. At both doses the three came out in the measured order, and differences between them were 0.04 and 0.31 V off, against 0.26 and 0.47 for predicting none. The measured values were interpolated or scaled from other doses. The other elements, and the gap, thickness and energy, are unchecked.", "properties": {}}, "limits": "There is no silicon channel, gate metal or fixed charge, and the layer was put at the interface by hand. The potentials have no explicit long-range electrostatics. PET-MAD's energies favour large dipoles more than r²SCAN's do, so it probably exaggerates differences between layers. The slab's free faces can set its gap. The melt's height is fixed by an assumed volume for each oxide, which the added thickness mostly repeats.", "zero_of_the_shifts": "The blank only adds HfO₂ to HfO₂, which should shift nothing, yet its vacuum step lies 0.41 ± 0.05 V from that of the stack with no layer, for an unknown cause. So the zero of these shifts is unsure by about that much, and those from the blank were mostly more negative than the measured ones.", "cells": 122, "threshold_shift_V": {"mean": -1.001, "standard_error": 0.092}, "added_thickness_angstrom": {"mean": 3.247, "standard_error": 0.023}, "slab_gap_r2SCAN_plus_HSE06_opening_eV": {"mean": 3.331, "standard_error": 0.054}, "energy_per_cation_from_crystalline_oxide_eV": {"mean": 0.097, "standard_error": 0.023}, "single_cells_shifts_V": [-1.6, -1.32, -0.71, 0.01, -1.0, -0.6, -3.1, -1.54, -1.63, 0.22, 0.21, -2.24, 1.38, 0.73, -1.41, -1.52, -0.44, -2.52, -1.09, -0.96, -2.63, -1.36, -0.56, -1.16, 0.24, -1.13, -0.62, 0.66, -1.17, 0.99, -0.52, -0.81, -1.15, -2.02, -2.24, -0.01, -0.56, -1.07, -0.19, -1.32, -3.12, -0.13, -1.81, -0.43, -0.33, -1.98, -0.55, -1.36, 0.12, -0.49, -3.53, 0.87, -0.75, 0.19, -3.43, -0.72, -0.53, -0.13, -1.63, 0.22, -0.83, -2.39, -3.13, -0.42, -0.98, -3.19, -0.64, -0.63, 0.18, -1.47, -0.25, -2.64, -0.49, -0.72, -0.51, -0.69, -1.48, 0.54, -1.66, -1.25, -2.12, -0.67, -0.26, 1.02, -1.23, -1.83, -0.82, -0.74, -1.79, -1.37, -1.51, -2.34, -2.2, -2.0, -1.65, -2.57, 0.71, -1.23, -1.76, -1.1, -0.54, -0.62, -0.48, -1.04, 0.44, -0.96, -0.35, -1.49, -1.85, -0.35, 1.18, 0.27, -0.99, -2.45, -2.0, -1.07, -1.13, -0.99, -0.12, -1.43, -2.31, -0.39], "report": "Means over 122 cells, each ± its standard error. Learned potentials melted, quenched and relaxed them, and r²SCAN relaxed their middles further.\nLeft out: 3 because the gap was under 0.2 eV; 3 because an atom of the melt reached an outer face.\nThreshold shift from the blank: −1.00 ± 0.09 V. Single cells scatter by 1.02 V, with quartiles of −1.62, −0.98 and −0.42 V.\nThat is a dipole of −0.24 ± 0.02 D for each added cation, counted positive where the hafnia's side is positive.\nFrom the stack with no layer, the shift would be −0.57 ± 0.09 V. At this dose that zero came nearer the measurements, on the three elements that were compared.\nFormal ionic charges on the same atoms, with no electronic screening, would give −1.86 ± 0.35 V from the blank.\nIn 4 of the cells, HSE06 at fixed atoms moves the shift by −0.07 ± 0.01 V. That isn't included.\nNo measured shift was compared for Ag.\nNo measured shift was compared for Lu.\nAg: effective coordination number 3.0, with Ag–O bonds of 2.29 Å. Of its oxygens, 59% also bind Si and 41% Hf. Its depths have a standard deviation of 2.3 Å.\nLu: effective coordination number 5.1, with Lu–O bonds of 2.19 Å. Of its oxygens, 41% also bind Si and 60% Hf. Its depths have a standard deviation of 2.1 Å.\nAgainst the stack with no layer, Si–O–Si bridges change by −2.6 ± 0.2 a cell, and oxygens on just one Si by +5.2 ± 0.4. Against the blank, whose HfO₂ itself opens about two bridges, they change by −0.2 ± 0.2 and +0.4 ± 0.4.\nThickness added to the stack with no layer: +3.25 ± 0.02 Å. The melt was held 3.40 Å taller, by an assumed 31.2 Å³ for each added cation with its oxygen, so this thickness mostly repeats an input.\nGap of the whole slab: 3.33 ± 0.05 eV, against 5.09 in the blank. It is r²SCAN's mean of 2.22 eV, plus the 1.11 eV that HSE06 adds in 4 of the cells.\nIn r²SCAN the highest filled state lies 51% on O, 45% on Ag, with 9% in the two unmelted outer layers. In r²SCAN the lowest empty state lies 46% on Ag, 43% on O, with 6% in the two unmelted outer layers. A state's shares are as our DFT code divides it among the atoms, and another division would give other shares.\nEnergy to take in a cation from Ag₂O (space group 224, relaxed in r²SCAN in VASP) and Lu₂O₃ (space group 206, relaxed in r²SCAN in VASP): +0.10 ± 0.02 eV. It includes what the fast quench leaves in the glass.\nThe blank's layer has as many cations as this one. What HSE06 adds to the blank is taken from a blank with eight. No cell was tested for whether bonds still join the silica to the hafnia.\nr²SCAN's root mean square force on the melted atoms was 0.25 eV/Å before it relaxed them. The largest force left in a cell has a median of 0.11 eV/Å, and is at most 2.91.", "run_times": ["melt and quench of 2 cells with the learned potential PET-MAD, 64 runs (168 atoms): 2,308 to 5,326 s each on 4 vCPUs (AMD EPYC, Intel Xeon).", "r²SCAN relaxation in our DFT code, 125 runs (168 atoms): 147 to 1,434 s each on 16 vCPUs (AMD EPYC, Intel Xeon).", "HSE06 single point in our DFT code, 4 runs (168 atoms): 546 to 1,213 s each on 16 vCPUs (AMD EPYC, Intel Xeon)."]}